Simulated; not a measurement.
{"formula": "C20H18O", "space_group": "P-1", "property": "band gap", "method": {"name": "HSE06, without phonons or spin–orbit coupling, but for the values that name the coupling", "program": "dft", "known_error": ""}, "notes": ["Coordinates of k are in the reciprocal axes of the conventional cell."], "structure": {"cell": {"a": 7.838, "b": 9.518, "c": 9.821, "alpha": 109.35, "beta": 101.65, "gamma": 92.06}, "sites": [["C", "2i", 0.0106, 0.013, 0.2717], ["C", "2i", 0.0501, 0.7873, 0.5179], ["C", "2i", 0.0619, 0.1166, 0.4176], ["C", "2i", 0.0954, 0.6612, 0.139], ["C", "2i", 0.1007, 0.4092, 0.281], ["C", "2i", 0.1578, 0.9916, 0.8144], ["C", "2i", 0.162, 0.9305, 0.2398], ["C", "2i", 0.1646, 0.797, 0.1047], ["C", "2i", 0.2174, 0.7922, 0.6019], ["C", "2i", 0.2227, 0.0966, 0.971], ["C", "2i", 0.2485, 0.1051, 0.4818], ["C", "2i", 0.2481, 0.5892, 0.1859], ["C", "2i", 0.2682, 0.8916, 0.7473], ["C", "2i", 0.2569, 0.4769, 0.2494], ["C", "2i", 0.2974, 0.984, 0.3595], ["C", "2i", 0.35, 0.7648, 0.0845], ["C", "2i", 0.3959, 0.6501, 0.1567], ["C", "2i", 0.4301, 0.5067, 0.7417], ["C", "2i", 0.422, 0.4313, 0.2857], ["C", "2i", 0.4416, 0.3979, 0.8083], ["H", "2i", 0.0076, 0.7103, 0.4048], ["H", "2i", -0.021, 0.4207, 0.2113], ["H", "2i", 0.079, 0.8046, 0.0059], ["H", "2i", 0.1105, 0.2913, 0.2661], ["H", "2i", 0.0931, 0.4646, 0.3964], ["H", "2i", 0.1441, 0.0781, 0.045], ["H", "2i", 0.2196, 0.2136, 0.9786], ["H", "2i", 0.2618, 0.0768, 0.5828], ["H", "2i", 0.3088, 0.7189, 0.5535], ["H", "2i", 0.3038, 0.5447, 0.7109], ["H", "2i", 0.3312, 0.2118, 0.5147], ["H", "2i", 0.3571, 0.0803, 0.0144], ["H", "2i", 0.3498, 0.7174, 0.9665], ["H", "2i", 0.3261, 0.3528, 0.8313], ["H", "2i", 0.3989, 0.8925, 0.8112], ["H", "2i", 0.4246, 0.943, 0.3689], ["H", "2i", 0.4448, 0.8649, 0.132], ["H", "2i", 0.4341, 0.3448, 0.3355], ["O", "2i", 0.0582, 0.3724, 0.8675]], "relaxed_in": "r²SCAN+rVV10", "starting_structure": "a measured one from the Crystallography Open Database"}, "values": {"band_gap_eV": 3.27, "gap_type": "indirect", "valence_top_at": "Γ", "conduction_bottom_at": "zone-boundary point k = (0.5, 0, −0.5)", "least_direct_gap_eV": 3.35, "least_direct_gap_at": "zone-boundary point k = (0.5, −0.5, 0)", "band_gap_with_spin_orbit_eV": 3.27}, "ground_state": {"method": "r²SCAN+rVV10", "program": "dft", "energy_above_hull_meV_per_atom": 147, "band_gap_eV": 2.5, "magnetic_order": "none"}, "notes_on_the_results": {"notes": ["Spin–orbit coupling doesn't change the gap in r²SCAN on this structure, and so is taken not to change HSE06's."]}, "run_times": {"this_property": ["HSE06 single point with band energies (78 atoms, 18 k-points, bands at 6 k-points): 47 s on 32 vCPUs (Intel Xeon).", "r²SCAN single point, 2 runs (78 atoms): 20 s (18 k-points) and 78 s (60 k-points) on 16 vCPUs (Intel Xeon).", "r²SCAN single point with band energies, 2 runs (78 atoms, 18 k-points): 48 s (bands at 77 k-points) and 53 s (bands at 51 k-points) on 16 vCPUs (Intel Xeon).", "r²SCAN+SOC single point with band energies (78 atoms, 18 k-points, with a search for the band edges over many further k-points): 69 s on 16 vCPUs (Intel Xeon).", "Together these used 97 vCPU-minutes.", "Of these, the runs added for a study of the band edges with spin–orbit coupling (methods run: r²SCAN, r²SCAN+SOC) used 71 vCPU-minutes.", "A calculation may also rest on runs that weren't added for it."]}}